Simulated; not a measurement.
{"formula": "GeO2", "space_group": "Pbcn", "property": "point defect", "of": {"defect": "Si on Ge's site"}, "method": {"name": "HSE06 supercell at one k-point, with the atoms held where r²SCAN left them after a search in PBEsol, and corrected for its size", "program": "VASP 6.6.1, with our DFT code for the band gap and the permittivities, and pydefect 0.10.1 for the correction", "known_error": "This sort of defect wasn't checked systematically, but donors' levels deeper than 0.1 eV were 0.3 eV from measured ones on average, and anion vacancies' 0.5 eV; it binds localised holes less deeply than our study in r²SCAN, by up to 2 eV in the widest gaps."}, "notes": ["Charges from +2 to −2 were calculated, in a supercell of 96 atoms whose images lie 10.1 Å apart. There, at one mean-value k-point, away from Γ, VASP relaxed 14 defect structures with PBEsol, and then, with r²SCAN, the best at each charge that the defect held. A relaxation stops, often at its first step in the second functional, once it is predicted to gain under 4 meV more in the first or 8 meV in the second, and that gain is counted. One that runs out of steps may have up to 50 meV left. The size correction (after Kumagai and Oba) uses a static permittivity of 12.0 to 13.7 by axis.", "An electron that might trap itself beside it wasn't sought.", "The remaining notes are on the crystal's structure and ground state.", "The gap in r²SCAN is typically 20 to 30% too narrow, by our tests."], "caution": "Some of these results are doubtful; see the notes after them.", "values": {"stable_charges": null, "transition_levels": null}, "structure": {"cell": {"a": 4.31, "b": 5.326, "c": 4.771}, "sites": [["Ge", "4c", 0, 0.1578, 0.25], ["O", "8d", 0.2319, 0.1133, 0.5794]], "relaxed_in": "r²SCAN", "starting_structure": "a calculated one from the Materials Project"}, "ground_state": {"method": "r²SCAN", "program": "our DFT code", "energy_above_hull_meV_per_atom": 36, "magnetic_order": "none"}, "notes_on_the_results": {"notes": ["VASP then ran HSE06 on two of the defect's structures and on the perfect cell, with the atoms held. Those are the states that were stable in r²SCAN or might become so, and the hybrid hasn't tested any other charge. The valence-band top is the perfect cell's highest level, moved by r²SCAN's step from its k-point to the true top, and the gap of 4.0 eV is HSE06's by our DFT code.", "Its levels in HSE06 aren't settled, since the study in r²SCAN, with self-interaction taken out, traps a hole on it, and the hybrid binds it less than that study does, and by under 0.6 eV if at all, on a structure from that study.", "Counting from the valence-band top, the study from r²SCAN's energies, in the same gap, has (+1/0) at 0.79 eV. That study's energy at a charge of +1 isn't plain r²SCAN's, whose self-interaction tends to spread a carrier. The trapped hole's energy is taken from its orbital, as calculated in the same structure without that carrier.", "These further numbers aren't settled. By HSE06's own states, at +1 and 0, (+1/0) lies 0.37 eV above the valence-band top.", "The remaining notes are on the crystal's structure and ground state.", "The crystal lies 36 meV per atom above another structure of this formula, one from the Materials Project in space group P4_2/mnm."]}, "run_times": {"this_property": ["Our DFT code, r²SCAN single point (12 atoms, 96 k-points): 5 s on 4 vCPUs (AMD EPYC).", "Our DFT code, HSE06 single point (12 atoms, 108 k-points): 21 s on 16 vCPUs (AMD EPYC).", "Our DFT code, r²SCAN single point with band energies (12 atoms, 216 k-points, bands at 4 k-points): 8 s on 4 vCPUs (AMD EPYC).", "Our DFT code, r²SCAN DFPT Γ-point phonons, permittivity and Born charges with their ground state (12 atoms, 150 k-points, further k-points of its own for the field's response): 25 s on 16 vCPUs (AMD EPYC).", "pydefect, finite-size charge corrections, 20 runs: 2 to 4 s each on 4 vCPUs, summing to 54 s.", "Its runs, timed or not, include those on the perfect crystal, and the semilocal search for the defect's structures."]}}